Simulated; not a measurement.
{"formula": "LaPd2SiP", "space_group": "I4mm", "property": "Bader charges", "method": {"name": "r²SCAN, with Bader's analysis of the density", "program": "our DFT code", "known_error": "In our tests on over 100 crystals, our DFT code's and VASP's mean charges of an element differed by 0.01 e in the median, and by about 0.3 e at most, in perchlorates, where our DFT code's match a calculation with all the electrons."}, "notes": ["A Bader charge is not an oxidation state: in a salt it's usually smaller, and in an alloy it also counts how the atoms share the space.", "Our own script averages the atoms' charges, and gives any maximum of the density on a bond between two like atoms of a non-metal or metalloid to those atoms.", "Electrons between the atoms, as in an electride, count as an atom's unless the density has a maximum there."], "structure": {"cell": {"a": 4.227, "c": 10.041}, "sites": [["La", "2a", 0, 0, 0], ["Pd", "4b", 0, 0.5, 0.2502], ["Si", "2a", 0, 0, 0.3755], ["P", "2a", 0, 0, 0.606]], "relaxed_in": "r²SCAN", "starting_structure": "a calculated one from the Open Quantum Materials Database"}, "values": {"mean_charges_e": {"La": 1.61, "Pd": -0.51, "Si": 0.49, "P": -1.07}, "mean_basin_volumes_Å3": {"La": 20.2, "Pd": 18.1, "Si": 13.6, "P": 19.6}}, "ground_state": {"method": "r²SCAN", "program": "our DFT code", "energy_above_hull_meV_per_atom": 75, "magnetic_order": "none"}, "run_times": {"this_property": ["Our DFT code, r²SCAN single point with Bader charges (5 atoms, 972 k-points): 13 s on 4 vCPUs (AMD EPYC)."]}}